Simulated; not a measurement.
{"formula": "TiVMn2", "space_group": "P4/mmm", "property": "magnetic ordering temperature, exchange couplings and magnons", "method": {"name": "r²SCAN linear response, with a classical Monte Carlo", "program": "The DFT code and UppASD 6.0.2"}, "notes": ["The spins are turned slightly, with all the electrons free to relax, and the energy is mapped on E = −Σ J e·e over pairs of unit vectors, so a positive J favours parallel spins.", "In a ferrimagnet the Curie–Weiss temperature describes only the susceptibility far above the transition, and says little about the transition itself.", "The Curie–Weiss temperature is much rougher than an ordering temperature, and can have the wrong sign where couplings compete.", "A coupling's neighbours are the number of such pairs that an atom of its first site has, on average.", "The remaining notes are on the crystal's structure and ground state.", "r²SCAN can give a metal moments that are too large, or that the real one lacks, and can choose the wrong order."], "structure": {"cell": {"a": 2.973, "c": 6.077}, "sites": [["Ti", "1a", 0, 0, 0], ["V", "1b", 0, 0, 0.5], ["Mn", "2h", 0.5, 0.5, 0.2622]], "relaxed_in": "r²SCAN", "starting_structure": "a calculated one from the Open Quantum Materials Database"}, "values": {"curie_temperature_K": 1970, "mean_field_temperature_K": 2890, "curie_weiss_temperature_K": -3900, "model_keeps_the_order": true, "magnon_bandwidth_meV": 1090, "spin_wave_stiffness_meV_Å2": 4420, "exchange_stiffness_pJ_per_m": 36, "mean_spins_with_what_they_induce_μB": {"V": 1.8, "Mn": 1.44}, "chief_couplings": [{"pair": "V–Mn", "distance_Å": 2.55, "neighbours": 8, "spins": "opposed", "J_meV": -143.0}, {"pair": "V–Mn", "distance_Å": 4.92, "neighbours": 16, "spins": "opposed", "J_meV": -6.9}, {"pair": "Mn–Mn", "distance_Å": 2.89, "neighbours": 1, "spins": "parallel", "J_meV": -16.7}, {"pair": "Mn–Mn", "distance_Å": 2.97, "neighbours": 4, "spins": "parallel", "J_meV": 1.8}, {"pair": "Mn–Mn", "distance_Å": 3.19, "neighbours": 1, "spins": "parallel", "J_meV": 26.4}, {"pair": "Mn–Mn", "distance_Å": 4.15, "neighbours": 4, "spins": "parallel", "J_meV": -22.3}, {"pair": "Mn–Mn", "distance_Å": 4.36, "neighbours": 4, "spins": "parallel", "J_meV": 6.4}, {"pair": "V–V", "distance_Å": 2.97, "neighbours": 4, "spins": "parallel", "J_meV": -45.7}, {"pair": "V–V", "distance_Å": 4.2, "neighbours": 4, "spins": "parallel", "J_meV": -11.1}]}, "ground_state": {"method": "r²SCAN", "program": "dft", "energy_above_hull_meV_per_atom": 6, "magnetic_order": "ferrimagnetic"}, "notes_on_the_results": {"notes": ["In this calculation it is a metal. The moment on Ti (1.10 μB) counts as induced, and not as a spin. Induced moments are by Hirshfeld's partitioning.", "All of one atom's couplings add up to: V +1030, Mn +567 meV. In such a sum each counts as positive where it favours this order. The model fades them out between 12 and 24 Å, and each sum is of the faded ones, though the chief couplings are given whole. In the model, parallel spins lie 833 meV per spin above this order, with the structure held.", "In the model this order is stable against every small turn, so no spiral, canting or other order lies lower.", "The magnons are from linear spin-wave theory without anisotropy. Their stiffness is the geometric mean of three principal values that run from 3400 to 5100 meV Å². The higher magnons would be broadened by the electrons' spin flips.", "The response is on a k-mesh of 1,600 points, with a smearing of 0.1 eV.", "A metal's distant couplings converge slowly. In our test on 142 metals of up to 16 atoms, by the force theorem, a k-mesh 1.5 times as fine, with the couplings faded out by 36 Å, changed the mean-field temperature by a median 1%. It changed those stiffnesses and magnon speeds that we would give as values by a median 3%, and one in ten by over 14%, and it reversed the order's stability against small turns in 9 of the metals."]}, "run_times": {"this_property": ["r²SCAN single point (4 atoms, 294 k-points, spin-polarised, light settings): 5 s on 4 vCPUs (AMD EPYC).", "r²SCAN single point with exchange couplings (4 atoms, 1,600 k-points, spin-polarised): 4.4 min on 4 vCPUs (Intel Xeon).", "UppASD, classical Heisenberg Monte Carlo temperature scan with the model's ground state and spin waves (3 spins and 4,863 couplings per cell, supercells of some thousands of spins): 11 min on 4 vCPUs (AMD EPYC).", "Together these used 61 vCPU-minutes."]}}